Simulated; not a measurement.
{"formula": "C4H10Cl2S2Zn", "space_group": "P2_1/c", "property": "relaxed structure and formation energy", "method": {"name": "r²SCAN+rVV10", "program": "dft", "known_error": "On molecular and organic crystals with hydrogen in our tests, none with a Hubbard U, it put 14 formation energies 0.1 eV per atom below their measured enthalpies, and made volumes 5% too small, on average. Its competing phases and elements may have used any of our builds. Put on one zero, their energies agreed within 0.13 meV per atom in nine of ten, but about one magnetic run in fifty ended in another state."}, "notes": ["The hull is built from a list of measured and predicted phases of these elements, in the same method. Most of those were relaxed by a learned potential and then loosely by DFT, which in a few left the potential's cell as it was.", "The formation energy leaves out zero-point energy, which matters with so much hydrogen.", "The cohesive energy is relative to free atoms, and not to free molecules.", "The groups are judged by their atoms' distances, and leave out bonds to metals.", "A label such as C1 counts that element's sites, in the structure's order.", "Our list of phases has no other structure of this formula, so none was compared.", "In a crystal of molecules, the gap in r²SCAN+rVV10 was typically 35 to 45% narrower than by G₀W₀ in our tests."], "values": {"formation_energy_eV_per_atom": -0.367, "energy_above_hull_meV_per_atom": 27, "cohesive_energy_eV_per_atom": 3.77, "band_gap_eV": 5.1, "gap_is_direct": false, "least_direct_gap_eV": 5.14, "density_g_per_cm3": 1.87, "volume_Å3_per_atom": 12.06, "magnetic_order": "none", "covalent_groups_of_non_metals_per_formula_unit": {"C4H10S2": 1}, "dimensions_of_bonding": 0, "is_polar": false, "nearest_neighbours_Å": {"C–H": 1.09, "C–S": 1.8, "Zn–Cl": 2.21}, "neighbours": {"Zn": "2 Cl at 2.21 Å and 2 S at 2.36 and 2.43 Å [ZnCl₂S₂ tetrahedron, angles 92 to 121°]", "C1 and C2": "2 H at 1.09 Å (107° apart), 1 C at 1.52 Å and 1 S at 1.81 Å (C–C–S 116°)", "C3 and C4": "3 H at 1.09 Å and 1 S at 1.80 to 1.81 Å", "H1, H2, H3, H4, H5, H6, H7, H8, H9 and H10": "1 C at 1.09 Å", "S1 and S2": "2 C at 1.80 to 1.81 Å (102° apart) and 1 Zn at 2.36 to 2.43 Å", "Cl1 and Cl2": "1 Zn at 2.21 Å"}, "lowest_mixture_of_other_formulas": [{"formula": "CH4", "space_group": "I-43m", "share_of_atoms": 0.658, "formation_energy_eV_per_atom": -0.258, "structure_is_from": "the Materials Project"}, {"formula": "ZnCl2", "space_group": "P4_2/nmc", "share_of_atoms": 0.158, "formation_energy_eV_per_atom": -1.424, "structure_is_from": "the Materials Project"}, {"formula": "S", "share_of_atoms": 0.105}, {"formula": "C", "share_of_atoms": 0.079}], "energy_above_that_mixture_meV_per_atom": 27}, "measured": ["Measured at 170 K: a = 7.311 Å, b = 17.553 Å, c = 9.198 Å and β = 125.17° (Parvez et al., Acta Crystallographica E, 2003; COD 2202088). The relaxed volume is 5.0% smaller. In the measured cell, the relaxed fractional coordinates put every atom but H within 0.08 Å of its measured place, and every H within 0.28 Å. A measured place of H is often rough, above all where it was found with X-rays, which hardly see H and put it too near the atom that it is bonded to.", "Measured: volume 12.70 Å³/atom (170 K, diffraction)."], "structure": {"cell": {"a": 7.18, "b": 17.217, "c": 8.995, "beta": 124.48}, "sites": [["Zn", "4e", 0.1549, 0.1076, 0.1517], ["C", "4e", 0.3242, 0.6326, 0.1821], ["C", "4e", 0.3362, 0.6468, 0.0212], ["C", "4e", 0.3816, 0.2213, 0.8425], ["C", "4e", 0.4585, 0.0244, 0.7322], ["H", "4e", 0.1583, 0.6095, 0.1374], ["H", "4e", 0.2088, 0.6896, 0.9324], ["H", "4e", 0.2347, 0.1938, 0.8271], ["H", "4e", 0.3003, 0.5943, 0.9411], ["H", "4e", 0.3041, 0.0454, 0.7146], ["H", "4e", 0.3474, 0.6867, 0.2539], ["H", "4e", 0.3618, 0.2226, 0.7134], ["H", "4e", 0.4336, 0.0172, 0.6018], ["H", "4e", 0.4014, 0.5641, 0.684], ["H", "4e", 0.4645, 0.6903, 0.5584], ["S", "4e", 0.3948, 0.182, 0.4261], ["S", "4e", 0.4662, 0.0667, 0.1477], ["Cl", "4e", 0.0087, 0.0117, 0.2177], ["Cl", "4e", 0.0617, 0.6923, 0.5625]], "relaxed_in": "r²SCAN+rVV10", "before_relaxation": {"source": "a measured one from the Crystallography Open Database", "space_group": "P2_1/c", "cell": {"a": 7.311, "b": 17.553, "c": 9.198, "beta": 125.17}, "sites": [["Zn", "4e", 0.152, 0.1075, 0.1449], ["C", "4e", 0.3242, 0.6322, 0.184], ["C", "4e", 0.3349, 0.6454, 0.0255], ["C", "4e", 0.389, 0.2234, 0.8401], ["C", "4e", 0.4526, 0.0219, 0.7352], ["H", "4e", 0.1742, 0.6119, 0.1397], ["H", "4e", 0.2164, 0.6821, 0.9442], ["H", "4e", 0.2503, 0.1981, 0.8067], ["H", "4e", 0.3015, 0.5967, 0.9604], ["H", "4e", 0.3198, 0.0416, 0.7243], ["H", "4e", 0.3402, 0.682, 0.2409], ["H", "4e", 0.3943, 0.2263, 0.7362], ["H", "4e", 0.4187, 0.0145, 0.6164], ["H", "4e", 0.4243, 0.5584, 0.6984], ["H", "4e", 0.4822, 0.6943, 0.5655], ["S", "4e", 0.3973, 0.1812, 0.4192], ["S", "4e", 0.4671, 0.0678, 0.1484], ["Cl", "4e", 0.0114, 0.0144, 0.2145], ["Cl", "4e", 0.0563, 0.6914, 0.5663]]}}, "notes_on_the_results": {"notes": ["DFT reaches this structure both by itself and after a learned potential has taken the relaxation's first steps. No distortion of lower symmetry was looked for, except any that an order of spins or orbitals brings, so the crystal may be unstable against one.", "The strongest bonds, judged by their lengths, form separate ZnC₄H₁₀S₂Cl₂ groups, and the shortest contact between those is H–H at 2.37 Å. Between atoms other than H it is C–Cl at 3.39 Å.", "The formation energy is relative to hcp Zn, graphite, H₂ molecules, orthorhombic S₈ and Cl₂ molecules.", "No moments survive from a start with parallel spins.", "The band gap is indirect, from a point near k = (0.43, 0, −0.06) to the zone-boundary point k = (0, 0.5, 0). The least direct gap lies at the zone-boundary point k = (0, 0.5, 0). Here k is in the reciprocal axes of the conventional cell."]}, "run_times": {"relaxation_and_ground_state": ["The learned potential PET-MAD, first guess at the structure, which DFT may not use (76 atoms): 29 s on 4 vCPUs (AMD EPYC).", "r²SCAN+rVV10 single point, 2 runs (76 atoms, 12 k-points, spin-polarised): 31 to 35 s each on 16 vCPUs (Intel Xeon).", "r²SCAN+rVV10 relaxation, 4 runs (76 atoms): from 15 s (8 k-points, 7 steps) to 73 s (8 k-points, 8 steps) on 16 vCPUs, summing to 2.7 min.", "r²SCAN+rVV10 single point with band energies, 3 runs (76 atoms, 12 k-points): from 25 s (bands at 33 k-points) to 50 s (bands at 43 k-points) on 16 vCPUs (Intel Xeon), summing to 2.1 min.", "Together these used 96 vCPU-minutes."]}}